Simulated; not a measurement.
{"formula": "RbTmSnBr6", "space_group": "P312", "property": "electric field gradients and quadrupole couplings", "method": {"name": "r²SCAN+rVV10", "program": "our DFT code", "known_error": "In our tests on 74 crystals, 83 quadrupole couplings of various elements lay typically 10% from the measured ones, and within 25% four times in five, though small ones can be far off."}, "notes": ["The gradients are for atoms at rest. Vzz is the tensor's principal value of largest size. A coupling is the size of eQVzz/h, for the isotope's tabulated quadrupole moment Q (Stone, IAEA, INDC(NDS)-0833, 2021).", "Spin–orbit coupling is left out, which can move the gradients at and beside Sn. In our tests it moved some heavy elements' by next to nothing, and Bi's in Bi₂Se₃ by over half.", "Any hyperfine field from the 4f moments of Tm is left out.", "The remaining notes are on the crystal's structure and ground state.", "Tm is calculated as trivalent, with its 4f electrons held in the core, so their moment and levels are left out. Its PAW file is pslibrary's, regenerated with an added f projector that was set by agreement with VASP.", "Tm's empty 4f level may really lie below the conduction band, and narrow the gap.", "The gap in r²SCAN+rVV10 is usually too narrow, unless a real 4f level lies inside it.", "With spin–orbit coupling a gap in r²SCAN+rVV10 is usually too narrow, so it needn't be nearer the real one than the gap without.", "The ground state's values with spin–orbit coupling are our DFT code's without it, plus the changes that VASP finds in r²SCAN, since our DFT code can't add it with our PAW files that hold 4f electrons in the core."], "caution": "The crystal's structure or ground state is in some doubt; see the notes after the results.", "structure": {"cell": {"a": 7.476, "c": 6.995}, "sites": [["Rb", "1a", 0, 0, 0], ["Tm", "1d", "1/3", "2/3", 0.5], ["Sn", "1f", "2/3", "1/3", 0.5], ["Br", "6l", 0.0214, 0.3838, 0.2689]], "relaxed_in": "r²SCAN+rVV10", "starting_structure": "a calculated one from the Alexandria database"}, "values": {"sites": {"Rb": {"Vzz_1e21_V_per_m2": -0.045, "asymmetry": 0.0, "isotope": "87Rb", "quadrupole_coupling_size_MHz": 0.146, "highest_NQR_line_MHz": 0.073}, "Tm": {"Vzz_1e21_V_per_m2": null}, "Sn": {"Vzz_1e21_V_per_m2": 0.7, "asymmetry": 0.0}, "Br": {"Vzz_1e21_V_per_m2": -11.1, "asymmetry": 0.54, "Vzz_axis": "at 88° to its shortest bond (to Tm)", "isotope": "79Br", "quadrupole_coupling_size_MHz": 82.6, "highest_NQR_line_MHz": 43.3}}}, "ground_state": {"method": "r²SCAN+rVV10", "program": "our DFT code", "energy_above_hull_meV_per_atom": 31, "magnetic_order_without_4f_moments": "none"}, "notes_on_the_results": {"notes": ["In 10²¹ V/m², Vzz comes out as −1.01 (asymmetry 0.00) at Tm. That isn't given as a value, since the 4f electrons are frozen as a round shell, which leaves out their own gradient.", "By Löwdin's projections, Br's p orbital along the axis of Vzz holds 1.90 electrons, and the two across it 1.78 each on average. These counts move charge from anions to cations, so they compare only between sites with like neighbours, and to about 0.03 electron. In our tests an imbalance of under 0.2 electron followed the gradient poorly.", "The remaining notes are on the crystal's structure and ground state.", "The ground state's band edges weren't searched for again with spin–orbit coupling, so its gap with that may be too wide."]}, "run_times": {"this_property": ["Our DFT code, r²SCAN+rVV10 single point with electric field gradients (9 atoms, 150 k-points): 27 s on 4 vCPUs (Intel Xeon).", "Our DFT code, r²SCAN+rVV10 single point (9 atoms, 150 k-points): 49 s on 4 vCPUs (Intel Xeon).", "Together these used 5.1 vCPU-minutes."]}}